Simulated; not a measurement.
{"formula": "Sr3MgGe2O8", "space_group": "C2/c", "property": "relaxed structure and formation energy", "method": {"name": "r²SCAN", "program": "dft", "known_error": "On oxides and halides in our tests, it missed measured formation enthalpies by 0.07 eV per atom and volumes by 1% on average. Its competing phases and elements may have used one too. Put on one zero, their energies agreed within 0.13 meV per atom in nine of ten, but about one magnetic run in fifty ended in another state."}, "notes": ["A learned potential took the relaxation's first steps, and DFT finished it. No distortion of lower symmetry was looked for, except any that an order of spins or orbitals brings, so the crystal may be unstable against one.", "The hull is built from a list of measured and predicted phases of these elements, in the same method. Most of those were relaxed by a learned potential and then loosely by DFT, which in a few left the potential's cell as it was.", "A label such as Sr1 counts that element's sites, in the structure's order.", "The formation energy is relative to fcc Sr (ferromagnetic in r²SCAN, unlike the real metal; the moments lower that metal by about 8 meV per Sr atom), hcp Mg, diamond Ge and O₂ molecules.", "Our list of phases has no other structure of this formula, so none was compared.", "The gap in r²SCAN is typically 20 to 30% too narrow, by our tests."], "values": {"formation_energy_eV_per_atom": -2.704, "energy_above_hull_meV_per_atom": 1, "cohesive_energy_eV_per_atom": 5.39, "band_gap_eV": 4.62, "gap_is_direct": true, "least_direct_gap_eV": 4.62, "density_g_per_cm3": 4.91, "volume_Å3_per_atom": 13.55, "magnetic_order": "none", "dimensions_of_bonding": 3, "is_polar": false, "nearest_neighbours_Å": {"Ge–O": 1.73, "Mg–O": 2.05, "Sr–O": 2.39}, "neighbours": {"Sr1": "10 O at 2.51 to 3.22 Å", "Sr2": "9 O at 2.39 to 2.98 Å [2 more O at 3.47 to 3.48 Å]", "Mg": "6 O (2 at 2.05, 2 at 2.06 and 2 at 2.18 Å) [MgO₆ octahedron, angles 86 to 94°]", "Ge": "4 O at 1.73 to 1.78 Å [GeO₄ tetrahedron, angles 102 to 121°]", "O1": "1 Ge at 1.75 Å, 1 Mg at 2.18 Å and 3 Sr (1 at 2.51, 1 at 2.72 and 1 at 2.93 Å)", "O2 and O4": "1 Ge at 1.76 to 1.78 Å, 1 Mg at 2.05 to 2.06 Å and 4 Sr at 2.63 to 3.05 Å", "O3": "1 Ge at 1.73 Å and 3 Sr (1 at 2.39, 1 at 2.58 and 1 at 3.22 Å)"}, "shortest_distances_of_other_pairs_Å": {"Sr–Ge": 3.15, "Sr–Mg": 3.37, "Mg–Ge": 3.68, "Sr–Sr": 3.83}, "lowest_mixture_of_other_formulas": [{"formula": "Sr2GeO4", "space_group": "Pna2_1", "share_of_atoms": 0.5, "formation_energy_eV_per_atom": -2.746, "structure_is_from": "the Materials Project"}, {"formula": "Sr2MgGe2O7", "space_group": "P-42_1m", "share_of_atoms": 0.429, "formation_energy_eV_per_atom": -2.612, "structure_is_from": "the Materials Project"}, {"formula": "MgO", "space_group": "Fm-3m", "share_of_atoms": 0.071, "formation_energy_eV_per_atom": -2.973, "structure_is_from": "the Materials Project"}], "energy_above_that_mixture_meV_per_atom": 1}, "structure": {"cell": {"a": 9.614, "b": 5.608, "c": 14.072, "beta": 90.97}, "sites": [["Sr", "4e", 0, 0.0624, 0.25], ["Sr", "8f", 0.1732, 0.4804, 0.5846], ["Mg", "4a", 0, 0, 0], ["Ge", "8f", 0.1592, 0.4819, 0.8616], ["O", "8f", 0.0609, 0.2234, 0.8812], ["O", "8f", 0.0748, 0.2878, 0.4259], ["O", "8f", 0.1784, 0.4051, 0.2484], ["O", "8f", 0.1826, 0.0507, 0.075]], "relaxed_in": "r²SCAN", "before_relaxation": {"source": "a guess, made by putting other elements into another crystal's structure, and relaxing or resizing it with learned potentials", "space_group": "C2/c", "cell": {"a": 9.661, "b": 5.594, "c": 14.081, "beta": 90.86}, "sites": [["Sr", "4e", 0, 0.063, 0.25], ["Sr", "8f", 0.173, 0.4819, 0.5833], ["Mg", "4a", 0, 0, 0], ["Ge", "8f", 0.159, 0.4812, 0.861], ["O", "8f", 0.067, 0.2169, 0.8823], ["O", "8f", 0.0724, 0.292, 0.4258], ["O", "8f", 0.1738, 0.4105, 0.247], ["O", "8f", 0.1816, 0.041, 0.077]]}}, "notes_on_the_results": {"notes": ["Through its 10 O, Sr1 shares faces with 4 Sr and 2 Mg, edges with 2 Sr and 4 Ge, and corners with 8 Sr and 2 Ge. Through its 9 O, Sr2 shares faces with 3 Sr and 2 Mg, edges with 3 Sr, 1 Mg and 4 Ge, and corners with 8 Sr and 1 Ge. Through its 6 O, Mg shares faces with 6 Sr, edges with 2 Sr, and corners with 6 Ge. Through its 4 O, Ge shares edges with 6 Sr, and corners with 2 Sr and 3 Mg.", "The relaxed crystal is itself among the listed phases, one built by analogy with a form of Sr₃MgSi₂O₈.", "No moments survive from a start with parallel spins.", "The band gap is direct, at Γ."]}, "run_times": {"relaxation_and_ground_state": ["The learned potential PET-MAD, first guess at the structure, which DFT may not use (28 atoms): 15 s on 4 vCPUs (AMD EPYC).", "r²SCAN single point, 2 runs (28 atoms): 12 s (32 k-points, spin-polarised) and 28 s (120 k-points) on 16 vCPUs (AMD EPYC).", "r²SCAN relaxation (28 atoms, 32 k-points, 5 steps): 13 s on 16 vCPUs (AMD EPYC).", "r²SCAN single point with band energies (28 atoms, 32 k-points, bands at 63 k-points): 19 s on 16 vCPUs (AMD EPYC).", "r²SCAN single point with band energies (28 atoms, 32 k-points, bands at 5 k-points): 20 s on 4 vCPUs (AMD EPYC).", "Together these used 22 vCPU-minutes."]}}